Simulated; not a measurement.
{"formula": "Sc2MnGa5", "space_group": "I4/mmm", "property": "magnetic ground state among collinear orders", "method": {"name": "r²SCAN", "program": "dft", "known_error": "On metals of V to Ni other than oxides and halides in our tests, it told rightly whether a magnet has a net moment or is an antiferromagnet in 82 of 96, made strong magnets' net moments 14% too large on average, and gave moments to 13 of 22 that have no magnetic order. Its competing phases and elements may have used any of our builds. Put on one zero, their energies agreed within 0.13 meV per atom in nine of ten, but about one magnetic run in fifty ended in another state."}, "notes": ["The moments are spins alone, and a site's is that within a sphere whose radius is about 0.4 of its atom's shortest bond.", "A label such as Ga2 counts that element's sites, in the structure's order.", "Plain r²SCAN's moments in the antiferromagnetic metals that we tested were about right where the measured ones are large, but 1 to 2 μB too high where those are about 2 μB or less. Plain r²SCAN also gives moments, small or large, to many metals that have no magnetic order."], "caution": "Some of these results are doubtful; see the notes after them.", "values": {"magnetic_order": "antiferromagnetic", "kind_of_order_is_decided_in_this_method": true, "net_moment_μB_per_formula_unit": 0.0, "site_moments_μB": {"Mn": [4.05, -4.05], "Ga2": [0.03, -0.03, 0.0]}, "list_of_orders": [{"order": "the ground state's order (spins opposed in half of the Mn–Mn pairs at 5.74 Å and all at 5.81 Å)", "energy_meV_per_magnetic_atom": -37}, {"order": "parallel spins", "energy_meV_per_magnetic_atom": 0}, {"order": "spins opposed in half of the Mn–Mn pairs at 5.74 Å and half at 5.81 Å", "energy_meV_per_magnetic_atom": 11.4}, {"order": "spins opposed in all of the Mn–Mn pairs at 5.74 Å and none at 5.81 Å", "energy_meV_per_magnetic_atom": 110}]}, "structure": {"cell": {"a": 5.793, "c": 8.035}, "sites": [["Sc", "4c", 0, 0.5, 0], ["Mn", "2a", 0, 0, 0], ["Ga", "2b", 0, 0, 0.5], ["Ga", "8f", 0.25, 0.25, 0.25]], "relaxed_in": "r²SCAN", "starting_structure": "a calculated one from the Alexandria database"}, "ground_state": {"method": "r²SCAN", "program": "dft", "energy_above_hull_meV_per_atom": 50}, "notes_on_the_results": {"notes": ["By their coarse meshes of k-points, the list's energies can be several meV off.", "Spins are opposed in half of the Mn–Mn pairs at 5.74 Å and in all at 5.79 Å. The spins form alternating (110) layers, 4.1 Å apart.", "This is the lowest state found from four collinear starts. The list's distances and energies, per Mn, are from rougher runs with fewer k-points, on the structure relaxed from parallel spins. With the two compared states relaxed and with the full k-points, this state lies 34 meV per Mn below parallel spins."]}}